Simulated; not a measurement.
{"formula": "CuP4S3I", "space_group": "Cmce", "property": "electric field gradients and quadrupole couplings", "method": {"name": "r²SCAN+rVV10", "program": "dft", "known_error": "In our tests on 74 crystals, 83 quadrupole couplings of various elements lay typically 10% from the measured ones, and within 25% four times in five, though small ones can be far off."}, "notes": ["The gradients are for atoms at rest. Vzz is the tensor's principal value of largest size. A coupling is the size of eQVzz/h, for the isotope's tabulated quadrupole moment Q (Stone, IAEA, INDC(NDS)-0833, 2021). A site's number counts its element's sites in the structure's order.", "Spin–orbit coupling is left out, which can move the gradients at and beside I. In our tests it moved some heavy elements' by next to nothing, and Bi's in Bi₂Se₃ by over half.", "The remaining notes are on the crystal's structure and ground state.", "r²SCAN binds monovalent Cu in halides too weakly against divalent Cu and the metal, by 0.3 to 0.5 eV for each Cu atom in our tests against measurement. So it makes the real CuCl, CuBr and CuI unstable, and halides with less Cu too stable.", "r²SCAN+rVV10 puts Cu's and Ag's filled d levels too high, so such a compound's gap is typically 0.6 to 1.1 eV too narrow, and can close."], "caution": "Some of these results are doubtful; see the notes after them.", "structure": {"cell": {"a": 7.797, "b": 21.595, "c": 10.322}, "sites": [["Cu", "8d", 0.1979, 0, 0], ["P", "8f", 0, 0.1228, 0.2811], ["P", "8f", 0, 0.2211, 0.5296], ["P", "16g", 0.1431, 0.0835, 0.4544], ["S", "8f", 0, 0.2179, 0.3241], ["S", "16g", 0.2072, 0.1605, 0.5673], ["I", "8f", 0, 0.0347, 0.8092]], "relaxed_in": "r²SCAN+rVV10", "starting_structure": "a calculated one from the Materials Project"}, "values": {"sites": {"Cu": {"Vzz_1e21_V_per_m2": -1.0, "asymmetry": 0.98, "isotope": "63Cu", "quadrupole_coupling_size_MHz": 5.33, "highest_NQR_line_MHz": 3.06}, "P1": {"Vzz_1e21_V_per_m2": 7.17, "asymmetry": 0.84}, "P2": {"Vzz_1e21_V_per_m2": -11.3, "asymmetry": 0.04}, "P3": {"Vzz_1e21_V_per_m2": 7.72, "asymmetry": 0.73}, "S1": {"Vzz_1e21_V_per_m2": -18.1, "asymmetry": 0.91, "isotope": "33S", "quadrupole_coupling_size_MHz": 30.3, "highest_NQR_line_MHz": 17.1}, "S2": {"Vzz_1e21_V_per_m2": -18.9, "asymmetry": 0.85, "isotope": "33S", "quadrupole_coupling_size_MHz": 31.7, "highest_NQR_line_MHz": 17.7}, "I": {"Vzz_1e21_V_per_m2": 21.9, "asymmetry": 0.95, "isotope": "127I", "quadrupole_coupling_size_MHz": 365, "highest_NQR_line_MHz": 97.3}}}, "ground_state": {"method": "r²SCAN+rVV10", "program": "dft", "energy_above_hull_meV_per_atom": 12, "magnetic_order": "none"}, "notes_on_the_results": {"notes": ["By Löwdin's projections, Cu's d orbitals hold 9.78 electrons, and dxy + dx²−y² − (dxz + dyz)/2 − dz² is −0.05, with z along the axis of Vzz. These counts move charge from anions to cations, so they compare only between sites with like neighbours, and to about 0.03 electron. A positive imbalance makes Vzz more positive, but uneven p orbitals, which aren't counted, often outweigh it.", "Where the asymmetry is near 1, Vzz's sign and axis say little."]}, "run_times": {"this_property": ["r²SCAN+rVV10 single point with electric field gradients (36 atoms, 48 k-points): 27 s on 16 vCPUs (AMD EPYC).", "r²SCAN+rVV10 single point (36 atoms, 48 k-points): 42 s on 16 vCPUs (AMD EPYC).", "Together these used 18 vCPU-minutes."]}}